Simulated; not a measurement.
{"formula": "NiCr5S8", "space_group": "P2/m", "property": "relaxed structure and formation energy", "method": {"name": "r²SCAN", "program": "dft", "known_error": "On magnetic metals in our tests, it missed measured formation enthalpies by 0.08 eV per atom and volumes by 2% on average. Its competing phases and elements may have used one too. Put on one zero, their energies agreed within 0.13 meV per atom in nine of ten, but about one magnetic run in fifty ended in another state."}, "notes": ["A learned potential took the relaxation's first steps, and DFT finished it. No distortion of lower symmetry was looked for, except any that an order of spins or orbitals brings, so the crystal may be unstable against one.", "The hull is built from a list of measured and predicted phases of these elements, in the same method. Most of those were relaxed by a learned potential and then loosely by DFT, which in a few left the potential's cell as it was.", "In our tests the cohesive energies of 22 transition metals missed by 0.4 eV per atom on average, and a compound carries its elements' errors in proportion.", "The states at the Fermi level are averaged over about 0.1 eV.", "A label such as Cr1 counts that element's sites, in the structure's order.", "The relaxed crystal is itself among the listed phases, one from the Materials Project.", "Without a U, r²SCAN can turn an insulating sulfide or selenide with moments into a metal, as r²SCAN did GaV₄S₈ in our tests, though most such metals had no gap in HSE06 either.", "r²SCAN can give a metal moments that are too large, or that the real one lacks, and can choose the wrong order.", "r²SCAN's large moments on Cr made several metals' volumes over 5% too large in our tests."], "caution": "Some of these results are doubtful; see the notes after them.", "structure": {"cell": {"a": 6.036, "b": 3.454, "c": 11.192, "beta": 91.24}, "sites": [["Ni", "1a", 0, 0, 0], ["Cr", "1h", 0.5, 0.5, 0.5], ["Cr", "2m", 0.0144, 0, 0.7429], ["Cr", "2n", 0.4855, 0.5, 0.77], ["S", "2m", 0.3227, 0, 0.8782], ["S", "2m", 0.3449, 0, 0.3659], ["S", "2n", 0.1565, 0.5, 0.1309], ["S", "2n", 0.1769, 0.5, 0.6296]], "relaxed_in": "r²SCAN", "before_relaxation": {"source": "a calculated one from the Materials Project", "space_group": "P2/m", "cell": {"a": 5.991, "b": 3.442, "c": 10.906, "beta": 91.11}, "sites": [["Ni", "1a", 0, 0, 0], ["Cr", "1h", 0.5, 0.5, 0.5], ["Cr", "2m", 0.0148, 0, 0.7427], ["Cr", "2n", 0.4853, 0.5, 0.7688], ["S", "2m", 0.3248, 0, 0.8804], ["S", "2m", 0.3449, 0, 0.3686], ["S", "2n", 0.1549, 0.5, 0.1331], ["S", "2n", 0.176, 0.5, 0.6244]]}}, "values": {"formation_energy_eV_per_atom": -0.958, "energy_above_hull_meV_per_atom": 13, "cohesive_energy_eV_per_atom": 4.22, "band_gap_eV": 0.0, "states_at_fermi_level_per_eV_per_atom": 0.21, "unenhanced_sommerfeld_coefficient_mJ_per_K2_per_mol_of_atoms": 0.49, "density_g_per_cm3": 4.09, "volume_Å3_per_atom": 16.66, "magnetic_order": "ferrimagnetic", "kind_of_order_is_decided_in_this_method": false, "net_moment_μB_per_formula_unit": 14.0, "dimensions_of_bonding": 3, "is_polar": false, "nearest_neighbours_Å": {"Cr–S": 2.34, "Ni–S": 2.4}, "neighbours": {"Ni": "6 S (2 at 2.40 and 4 at 2.44 Å) and 2 Cr at 2.88 Å [NiS₆ octahedron]", "Cr1": "6 S at 2.46 Å and 2 Cr at 3.03 Å [CrS₆ octahedron, angles 86 to 94°]", "Cr2": "6 S (3 at 2.37, 1 at 2.46 and 2 at 2.47 Å) and 1 Ni at 2.88 Å [CrS₆ octahedron, angles 85 to 96°]", "Cr3": "6 S (2 at 2.34, 2 at 2.41 and 2 at 2.53 Å) and 1 Cr at 3.03 Å [CrS₆ octahedron, angles 85 to 98°]", "S1": "3 Cr (2 at 2.34 and 1 at 2.37 Å) and 1 Ni at 2.40 Å", "S2": "5 Cr (3 at 2.46 and 2 at 2.53 Å)", "S3": "3 Cr (1 at 2.41 and 2 at 2.47 Å) and 2 Ni at 2.44 Å", "S4": "4 Cr (2 at 2.37, 1 at 2.41 and 1 at 2.46 Å)"}, "shortest_distances_of_other_pairs_Å": {"Ni–Ni": 3.45}, "lowest_mixture_of_other_formulas": [{"formula": "Cr2S3", "space_group": "R-3", "share_of_atoms": 0.893, "formation_energy_eV_per_atom": -1.044, "structure_is_from": "the Materials Project"}, {"formula": "Ni3S2", "space_group": "R32", "share_of_atoms": 0.089, "formation_energy_eV_per_atom": -0.432, "structure_is_from": "the Materials Project"}, {"formula": "Ni", "share_of_atoms": 0.018}], "energy_above_that_mixture_meV_per_atom": 13}, "notes_on_the_results": {"notes": ["Through its 6 S, Ni shares faces with 2 Cr, edges with 2 Ni, and corners with 12 Cr. Through its 6 S, Cr1 shares faces with 2 Cr, edges with 2 Cr, and corners with 12 Cr (Cr–S–Cr 128 to 134°). Through its 6 S, Cr2 shares a face with 1 Ni, edges with 6 Cr, and corners with 2 Ni and 4 Cr (Cr–S–Cr 128 to 131°). Through its 6 S, Cr3 shares a face with 1 Cr, edges with 6 Cr, and corners with 4 Ni and 2 Cr (Cr–S–Cr 134°).", "The formation energy is relative to ferromagnetic fcc Ni, antiferromagnetic bcc Cr and orthorhombic S₈.", "Another structure of this formula, one from the Materials Project in space group P-1, is level with the crystal, and has nearly the same volume.", "The magnetic order is undecided, since the lowest states are too close to rank with confidence."]}, "run_times": {"relaxation_and_ground_state": ["r²SCAN single point (14 atoms, 48 k-points, spin-polarised): 20 s on 4 vCPUs (AMD EPYC).", "r²SCAN single point, 48 runs (spin-polarised): from 8 s (14 atoms, 150 k-points, light settings) to 78 s (28 atoms, 192 k-points) on 16 vCPUs, summing to 15 min.", "r²SCAN relaxation, 4 runs (spin-polarised): from 25 s (14 atoms, 162 k-points, 5 steps) to 73 s (28 atoms, 99 k-points, 6 steps) on 16 vCPUs, summing to 3.0 min.", "r²SCAN single point with band energies, 2 runs (14 atoms, 384 k-points, spin-polarised): 38 s (bands at 36 k-points) and 47 s (bands at 271 k-points) on 16 vCPUs (AMD EPYC).", "Together these used 5.2 vCPU-hours."]}}